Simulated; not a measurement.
{"formula": "LiSrAsS3", "space_group": "P2_1/c", "property": "refractive index and optical absorption", "method": {"name": "r²SCAN by independent particles, moved to HSE06's gap, without excitons, local fields, phonons or spin–orbit coupling", "program": "dft", "known_error": "In our tests on 54 crystals with direct gaps over 1.2 eV, it missed the refractive index measured below the gap by 3% on average, while Abbe numbers were about a quarter too high, and absorption near the edge was often only half the measured."}, "notes": ["Local fields, which are strong in a molecule or a molecular ion, would lower the index most along its bonds, and can halve the birefringence.", "The onsets share the error of HSE06's gap. In our tests on 150 semiconductors to which it gave 1 to 4 eV, HSE06 missed the measured gap by 0.3 eV on average, and was up to about 1 eV too narrow in ionic ones.", "Coordinates of k are in the reciprocal axes of the conventional cell.", "The remaining notes are on the crystal's structure and ground state.", "The gap in r²SCAN is typically 20 to 30% too narrow, by our tests."], "values": {"refractive_index_at_long_wavelengths": 2.29, "electronic_permittivity": 5.24, "refractive_index_at_589_nm": 2.43, "refractive_index_at_589_nm_by_polarisation": {"at 43° from a": 2.3, "at 46° from c": 2.47, "along b": 2.51}, "birefringence_at_long_wavelengths": 0.179, "birefringence_at_589_nm": 0.204, "abbe_number": null, "onset_of_direct_absorption_at_1_per_μm_eV": 2.99, "onset_above_band_gap_eV": 0.36, "onset_of_direct_absorption_at_10_per_μm_eV": 3.48, "direct_absorption_at_589_nm_per_μm": 0, "efficiency_of_an_ideal_solar_cell_0.5_μm_thick_by_direct_absorption_percent": 4.2}, "structure": {"cell": {"a": 5.974, "b": 12.209, "c": 7.788, "beta": 92.63}, "sites": [["Li", "4e", 0.2491, 0.227, 0.1387], ["Sr", "4e", 0.2595, 0.5726, 0.1662], ["As", "4e", 0.2205, 0.5987, 0.6658], ["S", "4e", 0.1503, 0.1318, 0.8552], ["S", "4e", 0.2369, 0.057, 0.3343], ["S", "4e", 0.3311, 0.7233, 0.8687]], "relaxed_in": "r²SCAN", "starting_structure": "a guess, made by putting other elements into another crystal's structure, and relaxing or resizing it with learned potentials"}, "ground_state": {"method": "r²SCAN", "program": "dft", "energy_above_hull_meV_per_atom": 0, "magnetic_order": "none"}, "notes_on_the_results": {"notes": ["Every transition is moved up by 0.53 eV, which makes the least direct gap 2.65 eV, as in HSE06. The band gap in HSE06 is 2.62 eV, and without phonons nothing is absorbed between the two.", "The transition across r²SCAN's least direct gap, at the zone-boundary point k = (0.5, 0, 0), is forbidden or nearly so: its Kane energy 2|p|²/m is under 0.01 eV. The first transition at that point whose mean Kane energy is 1 eV or more lies 0.59 eV higher.", "Direct absorption that is under 1 per μm, but can still matter in a thick piece, begins at the least direct gap of 2.65 eV.", "Some polarisation reaches 1 per μm at 2.95 eV, and at 3.36 eV all of them do, a spread of 0.42 eV. The first polarisation lies at 16° from c and the last along b, 90° apart.", "Up to 10 eV, the mean ε₂, smoothed by 0.1 eV, has peaks of 5.0 at 4.2 eV and 7.4 at 6.7 eV.", "The mean index rises by 0.1285 from 656 to 486 nm, for an Abbe number of 11.1, which doesn't count, since the crystal absorbs at or near those wavelengths.", "Sunlight (AM1.5G) offers 4.8 mA/cm² above the band gap of 2.62 eV, of which a film 500 nm thick on a mirror, with no reflection at its front, absorbs 2.0. With only the radiative loss of a perfect absorber with that gap, a film's efficiency would be 4.2%."]}, "run_times": {"this_property": ["HSE06 single point with band energies (24 atoms, 16 k-points, bands at 5 k-points): 53 s on 32 vCPUs (Intel Xeon).", "r²SCAN single point with independent-particle optics (24 atoms, 36 k-points, 18-point k-mesh for the optics, 217 bands, k·p interpolation between the k-points): 1.9 min on 4 vCPUs (AMD EPYC).", "r²SCAN single point with independent-particle optics (24 atoms, 36 k-points, 1 k-point for the optics, 61 empty bands): 13 s on 16 vCPUs (AMD EPYC).", "Together these used 39 vCPU-minutes."]}}